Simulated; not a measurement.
{"subject": "A step of wet etching: the Si–N bond of Si(OH)₃–N(SiH₃)₂, attacked in water by HF₂⁻ with NH₄⁺, with 3 further water molecules", "context": "The cluster is a free molecule that stands for one site of silicon nitride, with no lattice to hold it. The etchant is met in buffered HF. Clusters and etchants are crossed systematically, so this needn't be a workable etch, and one step's rate isn't a film's etch rate.", "cluster_smiles": "O[Si:1](O)(O)[N:2]([SiH3])[SiH3]", "etchant_smiles": "[F-:3].F.[NH4+]", "numbered_atoms": "1 is the centre, 2 leaves it, and 3 or an atom like it attacks. Protons on N, O, S and halogens are free to move, so the names are of the starting forms.", "total_charge": 0, "method": {"search": "A learned potential (OrbMol-v2), with a correction for the solvent that we fitted to DFT, searched at random for the complexes, intermediates and saddles, with protons passing directly or by way of the other molecules. It kept only paths on which the named etchant breaks the named bond, though a water may bind the centre too, and which leave the cluster's other bonds whole. So an attack by another of the molecules, on another bond or on a capping group may be faster. Most of that search ran on a quicker network that we taught to copy the potential, which then refined the lowest. All structures are closed shells, so no path by way of radicals, or of the solid's own electrons and holes, was searched.", "structures_and_vibrations": "B3LYP-D4 in PySCF, in a C-PCM continuum of water with SMD's radii (but at least 2 Å for metals), then converged the lowest candidates, followed each saddle downhill to both its ends by relaxations in short steps, and gave the vibrations, by differences of its forces. Its basis is def2-SVP on H to F, and def2-TZVP on heavier atoms without the main groups' f functions, with diffuse functions on N, chalcogens and halogens. Every structure, vibration and energy here is from DFT or beyond. ", "energies": "Final energies are single points by PySCF, in the def2-TZVPD basis with density fitting, in SMD's continuum of water at 25 °C, with SMD18's radii for Br and I and at least 2 Å for each metal. Elements past Kr have def2's scalar-relativistic core potentials, and there is no other relativity, no spin–orbit coupling and no counterpoise correction. The second continuum is C-PCM, with 1.2 times the van der Waals radii (1.32 Å for H, and at least 2.4 Å for metals) and no surface tensions. The values in a vacuum are on the same structures. There most ions with two or more negative charges don't bind their last electrons, which only the basis holds in. CCSD(T) is a composite estimate of its basis limit in a vacuum, with ωB97M-V's solvation energy added: Hartree–Fock in quadruple zeta, MP2's correlation extrapolated from triple and quadruple zeta (both by PySCF), and Psi4's DLPNO-CCSD(T) less its local MP2 in triple zeta, with its normal cut-offs, but for a tight one on pairs and looser ones on triples. The bases are jun-cc-pV(n+d)Z for H, B to F and Al to Cl, cc-pwCVnZ for the d block, and aug-cc-pwCVnZ less its highest diffuse shell for the heavier p block, with core potentials from Cu on. The d block's outer cores and the heavier p block's d shells are correlated, and other cores are frozen. On 14 small reactions of ours, the local approximation was 0.014 eV (0.6% of their mean size) from canonical CCSD(T) on average, and at most 0.04 eV (3%), and bound every complex a little too weakly.", "charges_and_bond_orders": "Charges, Wiberg's bond orders (both in intrinsic atomic orbitals) and frontier levels are ωB97M-V's in SMD. Atoms are numbered by their lines in that point's own structure, and angles are in degrees.", "free_energies": "A free energy adds to each method's energy the zero-point and thermal terms of a rigid rotor and harmonic oscillator, with Grimme's free-rotor entropy for soft modes, at 1 mol/L. Each state is the lowest arrangement that was found for it, with no symmetry number or entropy of conformers, so values are for one bond. Changes of conformer and of hydrogen bonds, the moves of protons away from an intermediate's centre or within the reactants' and products' complexes, and a metal's uptake of water are all taken to be fast.", "barriers_and_rates": "The barrier is the largest rise in free energy along the path, from the separate reactants, their complex, or any intermediate that is reached before that rise's top. B3LYP-D4, with estimated thermal terms, judges which minima off the path are so reached. But where such a minimum seemed deep enough to raise the barrier, and its way in lay within about 30 kJ/mol of that top, ωB97M-V at 25 °C settles it for all methods. Every method's barrier is along the path that is lowest by ωB97M-V, which needn't be its own lowest. Rates are Eyring's, with no tunnelling or recrossing. The continuum is that of pure water at 25 °C at every temperature, which is a rough stand-in for a hot or concentrated bath, and its own entropy is counted in the energy. Bringing molecules together costs a gas's entropy here, so a barrier from the separate reactants probably grows too fast with temperature, by roughly 15 kJ/mol in 100 K, and these rates give no reliable activation energy."}, "known_errors": "These calculations missed their check against measurements, in every method. On 31 measured rates of molecules in water, ωB97M-V's barriers are 13 kJ/mol (17%) off on average, which is over a hundredfold in rate. It orders 49 of 53 clearly different pairs of molecules' rates rightly, but its differences are about as far off as the measured ones are large. Against 19 etch rates of Si, Ge and their compounds, each taken as one site's barrier, it's 27 kJ/mol (30%) off, and orders only 16 of 21 clear pairs rightly, so it doesn't predict selectivities. Its 22 activation energies are 30 kJ/mol (51%) too low on average. No molecule tested an oxidation, fluoride's attack on Si, or any bond of Si or Ge but Si–O, and nothing tested HfO₂, ZrO₂, a low-k film or any III–V compound but AlN. For Si–N bonds, ωB97M-V's barriers are 38 kJ/mol (40%) too low on average against six etch rates of silicon nitride, and they wrongly make it faster than silica in dilute HF. In our own tests, three new searches in place of the one, with an earlier and less thorough way of following them up, moved 102 barriers by 4 kJ/mol (6%) on average, 13 of them by over 10, and by at most 26. Converging and vibrating the structures again in a triple-zeta basis on every atom moved 21 smaller cases' barriers by 1.2 kJ/mol (1.4%) on average, and by at most 4. The forces leave out the grid's response. Adding it, on a finer grid, moved 34 structures' free energies by 0.3 kJ/mol on average (0.4% of a typical barrier), and by at most 3.", "separate_reactants": {"about": "The zero of every level is the cluster alone at 1 mol/L, and the etchant together with its waters at 1 mol/L, each in the continuum. That leaves out the coming together of HF₂⁻ and NH₄⁺ from a dilute bath, whose free energy is +11 kJ/mol by ωB97M-V at 1 mol/L, from three waters round each.", "cluster": {"centre": "Si2", "centre's_charge": 1.9, "centre's_neighbours": [{"atoms": "Si2–N5", "group": "N(Si)(Si), which leaves", "length_ang": 1.715, "bond_order": 0.74, "charge": -1.35, "hydrogen_bonds_accepted": 0}, {"atoms": "Si2–O1", "group": "OH", "length_ang": 1.641, "bond_order": 0.75, "charge": -0.9, "hydrogen_bonds_accepted": 0, "angle_from_the_leaving_atom": 103}, {"atoms": "Si2–O3", "group": "OH", "length_ang": 1.64, "bond_order": 0.75, "charge": -0.91, "hydrogen_bonds_accepted": 0, "angle_from_the_leaving_atom": 114}, {"atoms": "Si2–O4", "group": "OH", "length_ang": 1.64, "bond_order": 0.75, "charge": -0.91, "hydrogen_bonds_accepted": 0, "angle_from_the_leaving_atom": 114}], "highest_filled_eV": -9.952, "lowest_empty_eV": 0.668}, "etchant_with_its_waters": {"molecules": "HF₂⁻ + NH₄⁺ + 3 H₂O", "highest_filled_eV": -11.541}}, "mechanism": "associative: the centre takes a new group, and the bond breaks afterwards", "lowest_path_found": [{"point": "the reactants' complex", "molecules": "Si₃H₉NO₃ + 2 F⁻ + NH₄⁺ + H₃O⁺ + 2 H₂O", "free_energy_at_25_C_kJ_per_mol": {"PBE0-D3(BJ)": 15.4, "r²SCAN-D4": 10.6, "LC-ωPBE-D3(BJ)": 24.2, "ωB97M-V in C-PCM": 27.5}, "energy_without_thermal_terms_by_ωB97M-V_kJ_per_mol": -46.9, "centre": "Si2", "centre's_charge": 1.87, "centre's_neighbours": [{"atoms": "Si2–N5", "group": "N(Si)(Si), which leaves", "length_ang": 1.717, "bond_order": 0.75, "charge": -1.34, "hydrogen_bonds_accepted": 0}, {"atoms": "Si2–O1", "group": "OH", "length_ang": 1.635, "bond_order": 0.74, "charge": -0.91, "hydrogen_bonds_accepted": 1, "angle_from_the_leaving_atom": 111}, {"atoms": "Si2–O3", "group": "OH", "length_ang": 1.626, "bond_order": 0.79, "charge": -0.93, "hydrogen_bonds_accepted": 0, "angle_from_the_leaving_atom": 105}, {"atoms": "Si2–O4", "group": "OH", "length_ang": 1.658, "bond_order": 0.71, "charge": -0.89, "hydrogen_bonds_accepted": 1, "angle_from_the_leaving_atom": 113}]}, {"point": "saddle 1", "what": "Between the two ends of its descents, Si2–F8 forms and H23 moves from O13 to F9.", "unstable_mode_per_cm": "130i", "that_mode_mostly_changes": ["Si2–F8"], "free_energy_at_25_C_kJ_per_mol": {"ωB97M-V": 54.2, "PBE0-D3(BJ)": 53.6, "r²SCAN-D4": 46.6, "LC-ωPBE-D3(BJ)": 57.2, "ωB97M-V in C-PCM": 55.1}, "energy_without_thermal_terms_by_ωB97M-V_kJ_per_mol": -15.2, "centre": "Si2", "centre's_charge": 1.86, "centre's_neighbours": [{"atoms": "Si2–N5", "group": "N(Si)(Si), which leaves", "length_ang": 1.725, "bond_order": 0.74, "charge": -1.33, "hydrogen_bonds_accepted": 0}, {"atoms": "Si2–O1", "group": "OH", "length_ang": 1.664, "bond_order": 0.7, "charge": -0.88, "hydrogen_bonds_accepted": 1, "angle_from_the_leaving_atom": 117}, {"atoms": "Si2–O3", "group": "OH", "length_ang": 1.658, "bond_order": 0.72, "charge": -0.89, "hydrogen_bonds_accepted": 1, "angle_from_the_leaving_atom": 116}, {"atoms": "Si2–O4", "group": "OH", "length_ang": 1.669, "bond_order": 0.68, "charge": -0.92, "hydrogen_bonds_accepted": 0, "angle_from_the_leaving_atom": 105}, {"atoms": "Si2–F8", "group": "F", "length_ang": 2.31, "bond_order": 0.16, "charge": -0.67, "hydrogen_bonds_accepted": 1, "angle_from_the_leaving_atom": 81}], "other_changing_bonds": [{"atoms": "F9–H23", "length_ang": 1.205, "bond_order": 0.35}, {"atoms": "O13–H23", "length_ang": 1.149, "bond_order": 0.48}]}, {"point": "intermediate 1", "what": "an adduct", "molecules": "Si₃H₉NO₃F⁻ + HF + NH₄⁺ + 3 H₂O", "free_energy_at_25_C_kJ_per_mol": {"ωB97M-V": 32.5, "PBE0-D3(BJ)": 35.4, "r²SCAN-D4": 28.6, "LC-ωPBE-D3(BJ)": 37.4, "ωB97M-V in C-PCM": 30.1}, "energy_without_thermal_terms_by_ωB97M-V_kJ_per_mol": -41.1, "centre": "Si2", "centre's_charge": 1.86, "centre's_neighbours": [{"atoms": "Si2–N5", "group": "N(Si)(Si), which leaves", "length_ang": 1.762, "bond_order": 0.69, "charge": -1.33, "hydrogen_bonds_accepted": 0}, {"atoms": "Si2–O1", "group": "OH", "length_ang": 1.737, "bond_order": 0.56, "charge": -0.89, "hydrogen_bonds_accepted": 1, "angle_from_the_leaving_atom": 94}, {"atoms": "Si2–O3", "group": "OH", "length_ang": 1.694, "bond_order": 0.67, "charge": -0.88, "hydrogen_bonds_accepted": 1, "angle_from_the_leaving_atom": 120}, {"atoms": "Si2–O4", "group": "OH", "length_ang": 1.7, "bond_order": 0.66, "charge": -0.87, "hydrogen_bonds_accepted": 1, "angle_from_the_leaving_atom": 120}, {"atoms": "Si2–F8", "group": "F", "length_ang": 1.773, "bond_order": 0.44, "charge": -0.65, "hydrogen_bonds_accepted": 0, "angle_from_the_leaving_atom": 89}]}, {"point": "saddle 2", "what": "Between the two ends of its descents, H33 moves from F9 to N5.", "unstable_mode_per_cm": "448i", "that_mode_mostly_changes": ["N5–H33"], "free_energy_at_25_C_kJ_per_mol": {"ωB97M-V": 62.6, "PBE0-D3(BJ)": 73.0, "r²SCAN-D4": 64.7, "LC-ωPBE-D3(BJ)": 72.3, "ωB97M-V in C-PCM": 65.6}, "energy_without_thermal_terms_by_ωB97M-V_kJ_per_mol": -9.2, "centre": "Si2", "centre's_charge": 1.84, "centre's_neighbours": [{"atoms": "Si2–N5", "group": "N(Si)(Si), which leaves", "length_ang": 1.831, "bond_order": 0.57, "charge": -1.34, "hydrogen_bonds_accepted": 1}, {"atoms": "Si2–O1", "group": "OH", "length_ang": 1.676, "bond_order": 0.68, "charge": -0.89, "hydrogen_bonds_accepted": 1, "angle_from_the_leaving_atom": 92}, {"atoms": "Si2–O3", "group": "OH", "length_ang": 1.686, "bond_order": 0.67, "charge": -0.9, "hydrogen_bonds_accepted": 1, "angle_from_the_leaving_atom": 91}, {"atoms": "Si2–O4", "group": "OH", "length_ang": 1.681, "bond_order": 0.7, "charge": -0.91, "hydrogen_bonds_accepted": 0, "angle_from_the_leaving_atom": 93}, {"atoms": "Si2–F8", "group": "F", "length_ang": 1.818, "bond_order": 0.42, "charge": -0.63, "hydrogen_bonds_accepted": 1, "angle_from_the_leaving_atom": 178}], "other_changing_bonds": [{"atoms": "N5–H33", "length_ang": 2.131, "bond_order": 0.04}, {"atoms": "F9–H33", "length_ang": 0.953, "bond_order": 0.69}]}, {"point": "intermediate 2", "what": "an adduct", "molecules": "Si₃H₁₀NO₃F + F⁻ + NH₄⁺ + 3 H₂O", "free_energy_at_25_C_kJ_per_mol": {"ωB97M-V": 25.8, "PBE0-D3(BJ)": 31.2, "r²SCAN-D4": 23.1, "LC-ωPBE-D3(BJ)": 31.5, "ωB97M-V in C-PCM": 27.1}, "energy_without_thermal_terms_by_ωB97M-V_kJ_per_mol": -57.4, "centre": "Si2", "centre's_charge": 1.89, "centre's_neighbours": [{"atoms": "Si2–N5", "group": "NH(Si)(Si), which leaves", "length_ang": 2.098, "bond_order": 0.33, "charge": -1.11, "hydrogen_bonds_accepted": 0}, {"atoms": "Si2–O1", "group": "OH", "length_ang": 1.656, "bond_order": 0.71, "charge": -0.91, "hydrogen_bonds_accepted": 1, "angle_from_the_leaving_atom": 85}, {"atoms": "Si2–O3", "group": "OH", "length_ang": 1.663, "bond_order": 0.72, "charge": -0.91, "hydrogen_bonds_accepted": 0, "angle_from_the_leaving_atom": 84}, {"atoms": "Si2–O4", "group": "OH", "length_ang": 1.643, "bond_order": 0.74, "charge": -0.93, "hydrogen_bonds_accepted": 0, "angle_from_the_leaving_atom": 87}, {"atoms": "Si2–F8", "group": "F", "length_ang": 1.712, "bond_order": 0.51, "charge": -0.61, "hydrogen_bonds_accepted": 1, "angle_from_the_leaving_atom": 176}]}, {"point": "saddle 3", "what": "Between the two ends of its descents, Si2–N5 breaks.", "unstable_mode_per_cm": "147i", "that_mode_mostly_changes": ["Si2–N5"], "free_energy_at_25_C_kJ_per_mol": {"ωB97M-V": 26.1, "PBE0-D3(BJ)": 31.9, "r²SCAN-D4": 22.9, "LC-ωPBE-D3(BJ)": 33.8, "ωB97M-V in C-PCM": 26.9}, "energy_without_thermal_terms_by_ωB97M-V_kJ_per_mol": -55.5, "centre": "Si2", "centre's_charge": 1.91, "centre's_neighbours": [{"atoms": "Si2–N5", "group": "NH(Si)(Si), which leaves", "length_ang": 2.281, "bond_order": 0.24, "charge": -1.13, "hydrogen_bonds_accepted": 0}, {"atoms": "Si2–O1", "group": "OH", "length_ang": 1.645, "bond_order": 0.73, "charge": -0.91, "hydrogen_bonds_accepted": 1, "angle_from_the_leaving_atom": 82}, {"atoms": "Si2–O3", "group": "OH", "length_ang": 1.654, "bond_order": 0.74, "charge": -0.91, "hydrogen_bonds_accepted": 0, "angle_from_the_leaving_atom": 81}, {"atoms": "Si2–O4", "group": "OH", "length_ang": 1.632, "bond_order": 0.76, "charge": -0.94, "hydrogen_bonds_accepted": 0, "angle_from_the_leaving_atom": 85}, {"atoms": "Si2–F8", "group": "F", "length_ang": 1.689, "bond_order": 0.53, "charge": -0.61, "hydrogen_bonds_accepted": 1, "angle_from_the_leaving_atom": 175}]}, {"point": "the products' complex", "molecules": "SiH₃O₃F + Si₂H₇N + F⁻ + NH₄⁺ + 3 H₂O", "free_energy_at_25_C_kJ_per_mol": {"ωB97M-V": -17.1, "PBE0-D3(BJ)": -23.0, "r²SCAN-D4": -30.1, "LC-ωPBE-D3(BJ)": -14.1, "ωB97M-V in C-PCM": -15.1}, "energy_without_thermal_terms_by_ωB97M-V_kJ_per_mol": -81.7, "centre": "Si2", "centre's_charge": 1.98, "centre's_neighbours": [{"atoms": "Si2–N5", "group": "NH(Si)(Si), which leaves", "length_ang": 3.738, "bond_order": 0, "charge": -1.18, "hydrogen_bonds_accepted": 1}, {"atoms": "Si2–O1", "group": "OH", "length_ang": 1.634, "bond_order": 0.74, "charge": -0.9, "hydrogen_bonds_accepted": 1}, {"atoms": "Si2–O3", "group": "OH", "length_ang": 1.614, "bond_order": 0.81, "charge": -0.94, "hydrogen_bonds_accepted": 0}, {"atoms": "Si2–O4", "group": "OH", "length_ang": 1.617, "bond_order": 0.79, "charge": -0.93, "hydrogen_bonds_accepted": 1}, {"atoms": "Si2–F8", "group": "F", "length_ang": 1.615, "bond_order": 0.61, "charge": -0.59, "hydrogen_bonds_accepted": 0}]}], "barrier": {"at_25_C_kJ_per_mol": {"ωB97M-V": 62.6, "PBE0-D3(BJ)": 73.0, "r²SCAN-D4": 64.7, "LC-ωPBE-D3(BJ)": 72.3, "ωB97M-V in C-PCM": 65.6}, "range_over_the_methods_kJ_per_mol": 10.4, "that_range_as_percent_of_ωB97M-V's_barrier": 17, "by_ωB97M-V_it_runs": "from the separate reactants to saddle 2", "its_parts_by_ωB97M-V_kJ_per_mol": {"energy_in_a_vacuum": 11.7, "the_continuum": -20.8, "zero_point_energy": 14.7, "thermal_enthalpy": -1.3, "minus_T_times_entropy": 58.4}, "the_same_rise_by_the_structures'_B3LYP-D4_kJ_per_mol": 85.4}, "rates": [{"celsius": 25, "barrier_by_ωB97M-V_kJ_per_mol": 62.6, "log10_of_the_rate_per_second_with_1_mol_per_L_of_etchant_with_its_parts_together": {"ωB97M-V": 1.8, "PBE0-D3(BJ)": 0.0, "r²SCAN-D4": 1.5, "LC-ωPBE-D3(BJ)": 0.1, "ωB97M-V in C-PCM": 1.3}}, {"celsius": 80, "barrier_by_ωB97M-V_kJ_per_mol": 73.6, "log10_of_the_rate_per_second_with_1_mol_per_L_of_etchant_with_its_parts_together": {"ωB97M-V": 2.0, "PBE0-D3(BJ)": 0.4, "r²SCAN-D4": 1.7, "LC-ωPBE-D3(BJ)": 0.6, "ωB97M-V in C-PCM": 1.5}}], "another_path": {"mechanism": "associative: the centre takes a new group, and the bond breaks afterwards", "points": ["the reactants' complex", {"point": "saddle 4", "what": "Between the two ends of its descents, Si2–F8 forms and H33 moves from F9 to N5.", "unstable_mode_per_cm": "145i", "that_mode_mostly_changes": ["Si2–F8"], "free_energy_at_25_C_kJ_per_mol": {"ωB97M-V": 70.0, "PBE0-D3(BJ)": 74.4, "r²SCAN-D4": 66.0, "LC-ωPBE-D3(BJ)": 74.9, "ωB97M-V in C-PCM": 71.5}, "energy_without_thermal_terms_by_ωB97M-V_kJ_per_mol": 0.6, "centre": "Si2", "centre's_charge": 1.84, "centre's_neighbours": [{"atoms": "Si2–N5", "group": "N(Si)(Si), which leaves", "length_ang": 1.797, "bond_order": 0.62, "charge": -1.29, "hydrogen_bonds_accepted": 1}, {"atoms": "Si2–O1", "group": "OH", "length_ang": 1.639, "bond_order": 0.77, "charge": -0.91, "hydrogen_bonds_accepted": 0, "angle_from_the_leaving_atom": 99}, {"atoms": "Si2–O3", "group": "OH", "length_ang": 1.661, "bond_order": 0.7, "charge": -0.87, "hydrogen_bonds_accepted": 1, "angle_from_the_leaving_atom": 97}, {"atoms": "Si2–O4", "group": "OH", "length_ang": 1.648, "bond_order": 0.74, "charge": -0.91, "hydrogen_bonds_accepted": 0, "angle_from_the_leaving_atom": 99}, {"atoms": "Si2–F8", "group": "F", "length_ang": 2.238, "bond_order": 0.21, "charge": -0.66, "hydrogen_bonds_accepted": 2, "angle_from_the_leaving_atom": 176}], "other_changing_bonds": [{"atoms": "N5–H33", "length_ang": 1.566, "bond_order": 0.22}, {"atoms": "F9–H33", "length_ang": 1.006, "bond_order": 0.58}]}, "intermediate 2", "saddle 3", "the products' complex"], "barrier_at_25_C_kJ_per_mol": {"ωB97M-V": 70.0, "PBE0-D3(BJ)": 74.4, "r²SCAN-D4": 66.0, "LC-ωPBE-D3(BJ)": 74.9, "ωB97M-V in C-PCM": 71.5}}, "net_reaction": {"about": "That bond's reaction with the neutral reagent, between separate molecules in the continuum with no explicit water, each at 1 mol/L but for water, which is pure. Against eight measured equilibria, ωB97M-V's net reactions are 28 kJ/mol (109%) too favourable for the four in which HF replaces a borate's OH, and 6 (47%) off on average for the rest. Against the NBS tables (Wagman et al., J. Phys. Chem. Ref. Data 11, Suppl. 2, 1982), ωB97M-V in SMD hydrates a lone HF 14 kJ/mol (43%) too weakly, and a water 4 kJ/mol (16%) too strongly, which by itself makes the side with HF too high.", "smiles": "F + O[Si](O)(O)N([SiH3])[SiH3] >> O[Si](O)(O)F + [SiH3]N[SiH3]", "free_energy_at_25_C_kJ_per_mol": {"ωB97M-V": -73.8, "PBE0-D3(BJ)": -70.1, "r²SCAN-D4": -79.3, "LC-ωPBE-D3(BJ)": -67.3, "CCSD(T)": -74.5, "ωB97M-V in C-PCM": -73.9}, "energy_without_thermal_terms_by_ωB97M-V_kJ_per_mol": -60.0}, "other_saddles_or_held_points": {"about": "These are the structures' own B3LYP-D4 energies, with no thermal terms, above the reactants' complex. None is on the paths above.", "list": [{"between": ["the reactants' complex", "the products' complex"], "is_a_saddle": true, "energy_kJ_per_mol": 85.0, "changing_bonds_ang": ["Si–N 1.89", "Si–F 2.42"]}]}, "starts_in_the_search": 9785, "series": ["Si–N(SiH₃)₂, with NH₂ or OH on the centre, in which what changes is the number of OH groups on the centre", "Si(OH)₃ bound to N, in which what changes is the group that leaves", "Si(OH)₃ bound to SiH₃ through a bridge, in which what changes is the bridge", "Si(OH)₃–N(SiH₃)₂ with each etchant"], "structures_ang": {"the separate cluster": ["O 1.370 1.654 0.759", "Si 0.498 1.068 -0.501", "O 1.405 0.837 -1.848", "O -0.605 2.141 -1.068", "N -0.192 -0.372 0.126", "Si 0.093 -0.876 1.779", "Si -1.209 -1.384 -0.876", "H 1.863 2.482 0.658", "H 2.133 0.199 -1.802", "H -1.312 2.427 -0.471", "H 1.529 -1.132 2.041", "H -0.408 0.120 2.756", "H -0.659 -2.144 1.958", "H -0.630 -2.744 -1.007", "H -2.565 -1.513 -0.288", "H -1.310 -0.761 -2.216"], "the reactants' complex": ["O -0.420 0.084 -1.143", "Si 0.496 0.961 -0.111", "O -0.260 1.244 1.300", "O 1.859 0.039 0.090", "N 0.841 2.518 -0.748", "Si 0.474 3.963 0.167", "Si 1.539 2.695 -2.340", "F -0.842 -0.762 2.790", "F -0.699 -3.635 0.334", "N 1.177 -2.285 1.768", "O -2.297 -2.105 1.353", "O 0.203 -2.389 -1.767", "O -3.020 -0.401 -0.480", "H -0.148 -0.850 -1.404", "H -0.500 0.481 1.904", "H 2.614 0.454 0.536", "H -0.978 4.109 0.426", "H 1.200 4.000 1.459", "H 0.924 5.108 -0.667", "H 0.608 3.394 -3.261", "H 2.796 3.481 -2.277", "H 1.834 1.346 -2.876", "H -1.642 -2.790 0.895", "H 1.862 -2.788 2.339", "H 0.524 -1.728 2.365", "H 1.653 -1.629 1.128", "H 0.590 -2.950 1.212", "H -2.636 -1.479 0.629", "H -1.713 -1.523 1.998", "H -0.166 -2.926 -1.012", "H -0.271 -2.689 -2.557", "H -3.481 -0.791 -1.239", "H -2.121 -0.155 -0.812"], "saddle 1": ["O 0.628 -0.775 0.961", "Si 0.753 0.852 0.635", "O -0.557 1.603 -0.048", "O 0.580 1.453 2.182", "N 2.295 1.425 0.116", "Si 3.446 1.905 1.336", "Si 2.713 1.612 -1.571", "F 0.760 -0.056 -1.489", "F -3.180 -0.338 -2.169", "N -3.096 0.339 0.441", "O -1.768 -1.894 1.658", "O -1.508 -3.464 -0.574", "O -1.127 -1.484 -2.294", "H 0.780 -1.310 0.165", "H -0.606 1.440 -1.003", "H 0.786 0.857 2.916", "H 4.806 1.865 0.745", "H 3.211 3.279 1.849", "H 3.420 0.966 2.484", "H 1.639 2.230 -2.379", "H 3.259 0.401 -2.227", "H 3.833 2.601 -1.575", "H -2.122 -0.910 -2.244", "H -3.269 0.065 -0.558", "H -2.807 -0.498 0.986", "H -3.930 0.766 0.853", "H -2.302 1.005 0.442", "H -1.828 -2.244 2.560", "H -0.873 -1.483 1.580", "H -1.624 -3.005 0.294", "H -0.749 -4.055 -0.452", "H -1.207 -2.254 -1.655", "H -0.359 -0.894 -1.969"], "intermediate 1": ["O 0.452 -0.097 0.226", "Si -1.140 0.536 -0.062", "O -0.460 1.713 -1.072", "O -1.658 -0.951 -0.704", "N -1.442 0.915 1.632", "Si -3.034 1.389 2.144", "Si -0.095 0.851 2.730", "F -2.739 1.185 -0.468", "F 1.378 -1.661 -3.361", "N 1.792 0.988 -2.528", "O -0.012 -2.730 -1.761", "O 1.135 -2.836 0.718", "O 2.986 0.719 0.065", "H 0.532 -1.038 0.464", "H -1.114 2.321 -1.445", "H -2.581 -0.954 -0.994", "H -3.040 1.429 3.632", "H -3.447 2.742 1.691", "H -4.084 0.415 1.751", "H 0.412 -0.517 3.003", "H -0.563 1.388 4.038", "H 1.043 1.709 2.317", "H 0.762 -2.143 -2.637", "H 2.097 1.619 -3.275", "H 1.669 0.026 -2.900", "H 2.488 0.971 -1.758", "H 0.891 1.317 -2.107", "H -0.683 -2.060 -1.437", "H 0.508 -2.924 -0.944", "H 2.086 -2.923 0.885", "H 0.708 -3.408 1.376", "H 2.033 0.472 0.217", "H 3.119 1.536 0.567"], "saddle 2": ["O -1.196 -0.539 -0.252", "Si -0.431 -0.254 1.212", "O 1.163 0.290 1.161", "O -1.166 -0.653 2.670", "N -1.043 1.470 1.272", "Si -0.829 2.385 2.728", "Si -2.322 1.973 0.221", "F 0.216 -1.953 1.180", "F 1.195 2.739 -0.179", "N 2.523 -0.506 -1.834", "O 0.006 0.447 -2.534", "O 1.588 -2.971 -0.832", "O -1.099 -2.958 -1.597", "H -1.175 -1.449 -0.631", "H 1.835 -0.405 1.126", "H 1.622 -0.061 -2.145", "H -2.014 2.344 3.630", "H -0.589 3.821 2.418", "H 0.339 1.890 3.495", "H -3.534 1.112 0.276", "H -1.917 2.112 -1.199", "H -2.755 3.328 0.675", "H -1.254 -2.759 -2.533", "H 2.944 0.057 -1.088", "H 3.178 -0.567 -2.619", "H -0.968 -1.553 2.966", "H 2.309 -1.464 -1.471", "H -0.484 0.195 -1.714", "H -0.097 1.408 -2.601", "H 1.176 -2.669 0.013", "H 2.137 -3.738 -0.608", "H -0.132 -3.114 -1.526", "H 0.773 2.042 0.315"], "intermediate 2": ["O -0.690 0.177 0.756", "Si -0.122 -1.374 0.644", "O -0.701 -2.609 1.595", "O 1.317 -1.601 -0.117", "N 0.989 -0.887 2.355", "Si 2.587 -0.195 1.913", "Si 0.031 0.097 3.510", "F -1.129 -1.793 -0.675", "F 1.694 -0.473 -2.385", "N 0.676 1.742 -1.366", "O -0.691 -0.976 -3.312", "O -2.912 0.947 -0.564", "O -1.714 1.498 -2.965", "H -1.528 0.405 0.272", "H -1.361 -3.165 1.155", "H 1.446 -1.231 -1.042", "H 3.090 0.503 3.127", "H 2.420 0.809 0.849", "H 3.532 -1.273 1.570", "H 0.214 1.519 3.160", "H 0.592 -0.145 4.862", "H -1.386 -0.310 3.495", "H -2.173 1.856 -3.740", "H 1.295 2.550 -1.253", "H -0.127 1.979 -1.974", "H 1.191 0.923 -1.801", "H 0.311 1.439 -0.448", "H -1.039 -1.372 -2.491", "H 0.258 -0.798 -3.069", "H -3.273 1.758 -0.176", "H -2.571 1.214 -1.453", "H -1.390 0.591 -3.220", "H 1.164 -1.804 2.789"], "saddle 3": ["O -0.715 0.117 0.695", "Si -0.189 -1.436 0.561", "O -0.702 -2.617 1.599", "O 1.261 -1.679 -0.148", "N 1.029 -0.863 2.403", "Si 2.608 -0.212 1.907", "Si 0.050 0.142 3.493", "F -1.205 -1.882 -0.713", "F 1.713 -0.448 -2.329", "N 0.674 1.763 -1.316", "O -0.653 -0.938 -3.329", "O -2.935 0.916 -0.575", "O -1.700 1.522 -2.940", "H -1.565 0.364 0.237", "H -1.365 -3.215 1.222", "H 1.442 -1.240 -1.038", "H 3.187 0.528 3.062", "H 2.429 0.753 0.807", "H 3.522 -1.316 1.557", "H 0.207 1.552 3.077", "H 0.577 -0.004 4.874", "H -1.363 -0.282 3.482", "H -2.144 1.894 -3.717", "H 1.281 2.575 -1.180", "H -0.123 2.000 -1.932", "H 1.202 0.955 -1.753", "H 0.297 1.438 -0.410", "H -1.031 -1.381 -2.547", "H 0.286 -0.766 -3.045", "H -3.298 1.717 -0.168", "H -2.584 1.206 -1.454", "H -1.366 0.622 -3.208", "H 1.171 -1.787 2.826"], "the products' complex": ["O -0.164 1.091 -1.151", "Si -1.580 0.277 -1.218", "O -2.888 1.197 -1.005", "O -1.583 -1.008 -0.236", "N 1.359 0.429 1.087", "Si 3.029 0.810 0.758", "Si 0.439 1.071 2.424", "F -1.681 -0.193 -2.760", "F 0.555 -2.133 0.223", "N 1.962 -2.151 -2.000", "O -3.853 1.534 1.447", "O -3.043 -0.990 2.103", "O 1.746 0.469 -3.077", "H 0.417 0.943 -0.350", "H -3.238 1.373 -0.083", "H 1.607 -2.866 -2.643", "H 3.152 2.272 0.542", "H 3.942 0.431 1.869", "H 3.438 0.076 -0.461", "H 1.108 2.318 2.867", "H -0.944 1.385 1.991", "H 0.371 0.116 3.558", "H -0.702 -1.516 -0.051", "H 1.134 -0.563 0.871", "H 2.945 -2.356 -1.793", "H 1.896 -1.210 -2.455", "H 1.396 -2.161 -1.100", "H -3.619 0.640 1.806", "H -3.315 2.158 1.957", "H -3.746 -1.654 2.048", "H -2.533 -1.085 1.263", "H 1.039 0.783 -2.470", "H 1.354 0.510 -3.962"], "saddle 4": ["O 0.117 -1.507 1.958", "Si -0.083 -0.385 0.780", "O -0.903 -0.827 -0.595", "O 1.047 0.808 0.645", "N -1.413 0.574 1.514", "Si -1.162 1.100 3.185", "Si -3.059 0.004 1.190", "F 1.518 -1.532 -0.285", "F -1.451 2.798 0.225", "N 2.486 -0.699 -2.614", "O 1.248 1.764 -3.111", "O 2.151 -3.358 1.431", "O -1.329 1.415 -2.277", "H 0.829 -2.179 1.880", "H -0.413 -1.460 -1.141", "H 3.502 -0.573 -2.552", "H -1.668 0.086 4.143", "H -1.909 2.362 3.399", "H 0.278 1.330 3.421", "H -3.512 0.428 -0.151", "H -3.927 0.640 2.214", "H -3.168 -1.466 1.328", "H -1.252 0.575 -1.776", "H 2.285 -1.376 -3.357", "H 2.033 0.220 -2.844", "H 1.888 0.494 0.281", "H 2.116 -1.059 -1.693", "H 0.296 1.672 -2.845", "H 1.228 2.032 -4.042", "H 2.105 -2.740 0.657", "H 2.988 -3.152 1.874", "H -1.461 2.079 -1.576", "H -1.403 1.931 0.733"]}, "run_times": ["search by a learned potential (OrbMol-v2) plus a model of solvation (33 atoms): 1,055 s on 32 vCPUs (AMD EPYC).", "convergence of saddles, with the descents to their ends, by B3LYP-D4 in C-PCM water, in PySCF, 5 runs (33 atoms): 825 to 1,184 s each on 16 vCPUs (AMD EPYC, Intel Xeon).", "relaxation of the lowest candidates by B3LYP-D4 in C-PCM water, in PySCF, 7 runs (33 atoms): 66 to 1,248 s each on 16 vCPUs (AMD EPYC, Intel Xeon).", "vibrations by B3LYP-D4 in C-PCM water, in PySCF, 9 runs (33 atoms): 739 to 2,000 s each on 32 vCPUs (AMD EPYC, Intel Xeon).", "def2-TZVPD single points in PySCF, in four functionals in SMD water, and in ωB97M-V also in C-PCM and a vacuum, 11 runs (33 atoms): 749 to 1,212 s each on 8 vCPUs (AMD EPYC, Intel Xeon).", "search by a learned potential (OrbMol-v2) plus a model of solvation, 3 runs (16 to 17 atoms): 198 to 483 s each on 16 vCPUs (AMD EPYC).", "relaxation of the lowest candidates by B3LYP-D4 in C-PCM water, in PySCF, 7 runs (2 to 17 atoms): 12 to 290 s each on 4 vCPUs (AMD EPYC, Intel Xeon).", "vibrations by B3LYP-D4 in C-PCM water, in PySCF, 3 runs (16 to 17 atoms): 160 to 222 s each on 16 vCPUs (AMD EPYC, Intel Xeon).", "def2-TZVPD single points in PySCF, in four functionals in SMD water, and in ωB97M-V also in C-PCM and a vacuum, 6 runs (2 to 17 atoms): 11 to 285 s each on 4 vCPUs (AMD EPYC).", "search by a learned potential (OrbMol-v2) plus a model of solvation, 3 runs (2 to 10 atoms): 11 to 142 s each on 4 vCPUs (AMD EPYC).", "vibrations by B3LYP-D4 in C-PCM water, in PySCF, 3 runs (2 to 10 atoms): 7 to 86 s each on 4 vCPUs (AMD EPYC)."]}